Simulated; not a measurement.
{"formula": "LaCoSi2", "space_group": "Cmcm", "property": "plasma frequency and Fermi velocity", "method": {"name": "r²SCAN", "program": "The DFT code and BoltzTraP2 26.3.1", "known_error": "In our tests on 28 metals, its plasma frequencies missed the measured ones by 13% in the median and were mostly too high, most of all in the magnets Fe and FeSn, at 1.7 and 2.6 times the measured."}, "notes": ["BoltzTraP2 interpolated the bands from 3062 irreducible k-points. The sums over the Fermi surface are at 300 K, without spin–orbit coupling, averaged over magnetic domains. The plasma frequency is Drude's, unscreened. All electrons are taken to have one mean free path λ, which isn't calculated. Correlations that make electrons heavier are left out.", "These are the figures of the magnetic order that is given, and can change much with that order.", "The remaining notes are on the crystal's structure and ground state.", "r²SCAN puts the magnetic metals Cr, Fe and Co too low in energy beside many of their compounds, so one that has been made can seem unstable, most of all where that element is among its competing phases."], "caution": "The crystal's structure or ground state is in some doubt; see the notes after the results.", "values": {"plasma_frequency_eV": 2.63, "rms_fermi_velocity_1e5_m_per_s": 3.21, "resistivity_times_mean_free_path_1e-16_ohm_m2": 25.1, "lowest_plasma_frequency_eV": 1.76, "highest_plasma_frequency_eV": 3.24, "resistivity_times_mean_free_path_along_best_axis_1e-16_ohm_m2": 17.9, "resistivity_times_mean_free_path_along_worst_axis_1e-16_ohm_m2": 48.9}, "structure": {"cell": {"a": 4.238, "b": 16.627, "c": 4.08}, "sites": [["La", "4c", 0, 0.1089, 0.25], ["Co", "4c", 0, 0.3191, 0.25], ["Si", "4c", 0, 0.4568, 0.25], ["Si", "4c", 0, 0.7498, 0.25]], "relaxed_in": "r²SCAN", "starting_structure": "a calculated one from the Materials Project"}, "ground_state": {"method": "r²SCAN", "program": "dft", "energy_above_hull_meV_per_atom": 26, "magnetic_order": "antiferromagnetic", "kind_of_order_is_decided_in_this_method": false}, "notes_on_the_results": {"notes": ["The plasma frequency is 3.24 eV along c, 2.66 along a and 1.76 along b, with a root mean square of 2.63. On their own k-mesh, these sums have 0.46 states per eV and atom at the Fermi level.", "The resistivity times λ is 17.9 × 10⁻¹⁶ Ω m² along c, 23.2 along a and 48.9 along b, with a harmonic mean of 25.1.", "The remaining notes are on the crystal's structure and ground state.", "The crystal lies 26 meV per atom above another structure of this formula, one from Alexandria in space group R-3m.", "The magnetic order is undecided, since the lowest states are too close to rank with confidence. Only some starts reach its moments, and DFT often gives such a metal moments that the real one lacks, so this one's may not be real."]}, "run_times": {"this_property": ["r²SCAN single point with band energies, 13 runs (16 atoms, 288 k-points, spin-polarised): from 55 s (bands at 141 k-points) to 2.1 min (bands at 510 k-points) on 16 vCPUs (AMD EPYC), summing to 19 min.", "BoltzTraP2, band interpolation and Boltzmann transport, 4 runs (16 atoms): from 3 s (16 bands, 141 irreducible k-points) to 41 s (18 bands, 3,062 irreducible k-points) on 4 vCPUs (Intel Xeon), summing to 55 s.", "Together these used 5.0 vCPU-hours."]}}